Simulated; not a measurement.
{"layers_of": "Cp", "formula": "C5H5", "series": "Only the coverage changes.", "abbreviations": {"Cp": "cyclopentadienyl, C5H5"}, "face": "Al₃Sc(111)", "about": "Part of a network of reactions for the thermal atomic layer deposition of Al3Sc on itself. The slab was cut from the crystal at rev-vdW-DF2's lattice (a = 4.094 Å), and is 7.3 Å thick, with its lowest 50% of atoms held and Al and Sc outermost. In rev-vdW-DF2 it had the lowest surface energy of 9 endings of 5 low-index faces that aren't polar, each in its smallest cell, at chemical potentials midway between those of the film's equilibria with its two neighbouring solids. In rev-vdW-DF2's tests of this slab with Cl, CO and an adatom, a finer k-mesh than the energies' moved an energy of adsorption by up to 0.03 eV (2.3%), a wider cell (where the site was the same) by 0.04 eV (2.8%), and more held layers by 0.11 eV (7.6%), where the percentages are of those energies' mean size.", "method": "Plane-wave PAW DFT in our DFT code. rev-vdW-DF2 made the structures and vibrations, from starts that learned potentials proposed, and r²SCAN+rVV10, optB88-vdW and RPBE are single points on those structures. optB88-vdW is close kin to rev-vdW-DF2, so their agreement shows little. RPBE has no dispersion, so it binds large fragments too weakly, to the slab and to each other. A star marks what is adsorbed. Energies are electronic, with no zero-point energy unless they say so. PET-MAD ran with D3 dispersion. The slab is Al48Sc16, with its lowest 32 atoms held, in a cell of 1.16 nm² by 25 Å, with a dipole correction. Its k-mesh is 2×2 shifted for structures and 3×3 shifted for energies, which are extrapolated from a Gaussian smearing of 0.2 eV. Each energy had a search for lower electronic states. rev-vdW-DF2's also tested for a magnet, and the other methods have spin only where it found one. Each layer is the lowest that was found with every copy whole and touching the slab, and with no atom of the slab over about 1.8 Å from its site. It has to repeat with the cell, so an order that doesn't fit is missed. Copies may not come within bonding distance, of about 1.25 single bonds, except by metal, Si or B atoms, or as bare P. Nothing here tests a layer against breaking up, or against a compound of the film. The cell holds only a few copies, and some counts can't pack evenly in it. So where the binding jumps, and by how much, depends on the cell as well as on the ligand. ", "known_errors": ["Against 9 binding energies of H, O and small molecules on Ru, Rh and Ir, derived from measurements, the mean absolute error was 0.33 eV (29% of the mean size) in rev-vdW-DF2, 0.49 (43%) in r²SCAN+rVV10, 0.33 (29%) in optB88-vdW and 0.29 (25%) in RPBE. In rev-vdW-DF2, all of them were too strong. RPBE's error is mostly that of NH₃ and two alkanes, which it binds too weakly or not at all. In rev-vdW-DF2, 7 differences between them of over 0.2 eV (0.61 on average) were 25% off, and 100% had the right sign. So rev-vdW-DF2 missed our pass mark (0.2 eV and 25%, with differences under 50% off and 85% right in sign). Trends between faces are barely tested. No measured case had a halogen, a precursor or a large ligand, or was on Mo or a compound.", "Against the 7 densest layers seen in vacuum on Ru and Rh, the mean absolute error was 0.10 of a layer (17% of the mean size) in rev-vdW-DF2, 0.14 (23%) in r²SCAN+rVV10, 0.10 (17%) in optB88-vdW and 0.08 (14%) in RPBE. Ours end where one more molecule binds by under 30 kT, partly at assumed temperatures, and Cl's and Br's were 56% and 31% too dense in rev-vdW-DF2, though slow sticking may limit the measured ones. Against 2 measured falls of binding with coverage on Ru, the mean absolute error was 0.18 eV (41% of the mean size) in rev-vdW-DF2, 0.15 (34%) in r²SCAN+rVV10, 0.18 (40%) in optB88-vdW and 0.07 (16%) in RPBE. So rev-vdW-DF2 met our pass mark (20% in the layers, and 0.2 eV and 50% in the falls). No measured case was of a large ligand, or on Mo or a compound.", "For 42 random fragments and faces, a search twice as long from another seed differed by 0.010 eV a copy on average over 216 counts (4% of their mean change with coverage), and 0.24 at worst, where no atom of the slab had moved by over 0.8 Å. Where one had, it was 0.037 eV a copy on average over 69 counts (11% of their mean change with coverage), and 0.23 at worst.", "In 54 random cases with no spin in the narrower cells, VASP's r²SCAN+rVV10 gave the changes in a copy's mean energy with coverage within 0.011 eV of this program's on average (2.4% of their mean size), and 0.05 eV at worst."], "search": "At each count the learned potential PET-MAD began 80 to 96 relaxations, of ordered and random arrangements and of changes to the lowest. Another learned potential also ranked the lowest, with short anneals. DFT relaxed up to 4 of each count, and a lower one may exist.", "reaction": "5 CH4(g) → (Cp)* + 7.5 H2(g)", "how_to_read": "A further copy's energy is the mean for those added since the row before. Structures have z from the clean slab's highest atom, and leave out H. Distances between copies leave out H.", "clean_face_in_rev-vdW-DF2": {"sides_Å": [[11.58, 0.0], [-5.79, 10.03]], "repeats_of_its_smallest_cell": 4, "work_function_eV": 4.43, "highest_atoms_Å": "Sc 0.00 0.00 -0.20; Sc -2.90 5.02 -0.20; Sc 5.79 0.00 -0.20; Sc 2.89 5.02 -0.20; Al -2.90 10.00 -0.02; Al -0.01 4.99 -0.02; Al 2.89 10.00 -0.02; Al 5.78 4.99 -0.02; Al 1.43 2.52 0.00; Al -1.46 7.53 0.00; Al 7.22 2.52 0.00; Al 4.33 7.53 0.00; Al -1.43 2.53 -0.02; Al -4.32 7.54 -0.02; Al 4.36 2.53 -0.02; Al 1.47 7.54 -0.02"}, "layers": [{"copies": 1, "per_nm²": 0.9, "each_further_copy_eV": {"rev-vdW-DF2": 4.34, "r²SCAN+rVV10": 5.09, "optB88-vdW": 4.32, "RPBE": 5.83, "range": "1.51 eV, 31% of their mean size (0.77 eV without RPBE)", "signs": "agree"}, "in_rev-vdW-DF2": {"copies_by_their_bonds": {"C to 1 Sc (×5)": 1}, "bonds_to_the_slab_Å": {"C–Sc": "2.53 to 2.54"}, "mean_bader_charge_e": -0.59, "work_function_eV": 4.12, "largest_move_of_a_slab_atom_Å": 0.43, "structure_Å": "C 5.80 -1.18 2.46; C 6.94 -0.33 2.47; C 6.49 1.02 2.46; C 5.06 1.00 2.45; C 4.64 -0.36 2.46"}}, {"copies": 2, "per_nm²": 1.7, "each_further_copy_eV": {"rev-vdW-DF2": 4.51, "r²SCAN+rVV10": 5.27, "optB88-vdW": 4.44, "RPBE": 6.09, "range": "1.65 eV, 32% of their mean size (0.83 eV without RPBE)", "signs": "agree"}, "mean_of_all_copies_eV": {"rev-vdW-DF2": 4.43, "r²SCAN+rVV10": 5.18, "optB88-vdW": 4.38, "RPBE": 5.96}, "in_rev-vdW-DF2": {"copies_by_their_bonds": {"C to 1 Sc (×5)": 2}, "bonds_to_the_slab_Å": {"C–Sc": "2.53 to 2.54"}, "to_the_nearest_other_copy_Å": "3.62", "mean_bader_charge_e": -0.61, "work_function_eV": 3.99, "largest_move_of_a_slab_atom_Å": 0.51, "structure_Å": "C 0.10 -1.27 2.51; C -1.18 -0.64 2.50; C -0.96 0.77 2.53; C 0.44 1.00 2.59; C 1.09 -0.26 2.58; C -4.02 5.13 2.57; C -3.26 3.93 2.56; C -1.89 4.28 2.52; C -1.79 5.69 2.49; C -3.11 6.22 2.53"}}, {"copies": 3, "per_nm²": 2.6, "each_further_copy_eV": {"rev-vdW-DF2": 4.7, "r²SCAN+rVV10": 5.47, "optB88-vdW": 4.59, "RPBE": 6.38, "range": "1.79 eV, 34% of their mean size (0.88 eV without RPBE)", "signs": "agree"}, "mean_of_all_copies_eV": {"rev-vdW-DF2": 4.52, "r²SCAN+rVV10": 5.28, "optB88-vdW": 4.45, "RPBE": 6.1}, "in_rev-vdW-DF2": {"copies_by_their_bonds": {"C to 1 Sc (×5)": 3}, "bonds_to_the_slab_Å": {"C–Sc": "2.53 to 2.55"}, "to_the_nearest_other_copy_Å": "3.65", "mean_bader_charge_e": -0.61, "work_function_eV": 4.0, "largest_move_of_a_slab_atom_Å": 0.61, "structure_Å": "C -3.09 3.84 2.61; C -1.74 4.28 2.54; C -1.73 5.69 2.54; C -3.08 6.14 2.63; C -3.92 5.00 2.67; C 6.33 -0.93 2.66; C 6.91 0.36 2.61; C 5.86 1.31 2.56; C 4.63 0.61 2.56; C 4.92 -0.78 2.63; C 5.87 8.66 2.57; C 4.64 9.37 2.60; C 4.94 10.75 2.68; C 6.35 10.90 2.71; C 6.92 9.60 2.65"}}, {"copies": 4, "per_nm²": 3.4, "mean_of_all_copies_eV": {"rev-vdW-DF2": 4.62, "r²SCAN+rVV10": 5.39, "optB88-vdW": 4.53, "RPBE": 6.24}, "in_rev-vdW-DF2": {"copies_by_their_bonds": {"C to 1 Sc (×5)": 4}, "bonds_to_the_slab_Å": {"C–Sc": "2.50 to 2.54"}, "to_the_nearest_other_copy_Å": "3.66 to 3.73", "mean_bader_charge_e": -0.62, "work_function_eV": 4.09, "largest_move_of_a_slab_atom_Å": 1.36, "structure_Å": "C 10.50 -0.05 2.59; C 11.27 1.14 2.56; C 12.64 0.77 2.49; C 12.71 -0.65 2.49; C 11.39 -1.15 2.53; C 3.06 6.22 2.58; C 3.89 5.08 2.66; C 3.06 3.93 2.62; C 1.71 4.36 2.52; C 1.71 5.78 2.48; C 6.91 0.79 2.47; C 5.58 1.28 2.53; C 4.70 0.17 2.61; C 5.49 -1.01 2.62; C 6.85 -0.63 2.54; C -4.03 5.77 3.29; C -4.03 4.36 3.31; C -2.68 3.93 3.39; C -1.85 5.08 3.41; C -2.69 6.22 3.35"}}, {"copies": 5, "per_nm²": 4.3, "mean_of_all_copies_eV": {"rev-vdW-DF2": 5.43, "r²SCAN+rVV10": 6.2, "optB88-vdW": 5.35, "RPBE": 7.15}, "in_rev-vdW-DF2": {"copies_by_their_bonds": {"C to 1 Sc (×5)": 2, "C to 1 Al and 1 Sc; C to 1 Sc (×4)": 1, "C to 1 Sc; H to 1 Sc": 1, "C to 1 Al": 1}, "bonds_to_the_slab_Å": {"C–Al": "2.20 to 2.31", "C–Sc": "2.46 to 2.65", "H–Sc": "2.18"}, "to_the_nearest_other_copy_Å": "3.07 to 3.28", "mean_bader_charge_e": -0.66, "work_function_eV": 4.31, "largest_move_of_a_slab_atom_Å": 0.52, "structure_Å": "C -3.49 3.81 2.44; C -2.08 3.68 2.33; C -1.52 4.99 2.39; C -2.58 5.91 2.55; C -3.80 5.18 2.57; C -7.18 9.24 2.41; C -6.57 8.06 1.86; C -5.15 8.21 2.06; C -4.92 9.46 2.69; C -6.18 10.08 2.91; C -0.20 10.75 2.66; C -1.03 9.60 2.58; C -0.20 8.47 2.36; C 1.14 8.92 2.30; C 1.14 10.33 2.49; C 3.45 6.61 4.19; C 2.57 6.16 3.20; C 3.24 5.20 2.39; C 4.54 5.00 2.99; C 4.67 5.88 4.06; C 2.04 3.38 4.68; C 1.02 3.39 3.77; C 1.39 2.55 2.64; C 2.70 2.02 2.98; C 3.10 2.55 4.19"}}], "denser_layers": "The search stopped once further copies bound over 3.5 eV more weakly than a lone one on PET-MAD. Beyond 4 in the cell further copies bind over 3.5 eV more weakly than a lone one in rev-vdW-DF2, so those rows are forced packings. A real layer may saturate well before that, or take up more by rebuilding the face further.", "lower_structures": ["In rev-vdW-DF2, with 5 in the cell, a start in which a copy rose out of contact with the slab ended 1.79 eV a cell lower, so that layer is at best metastable."], "whether_the_methods_agree_on_further_copies": {"margin_eV": 0.05, "on_each_member's_sign": {"agree": 3, "disagree": 0}, "on_each_pair's_order": {"agree": 3, "disagree": 0}}, "doubts": ["Some of these results are doubtful; see the notes after them."], "notes_on_the_results": {"doubts": ["With 4 in the cell, atoms of the slab move by up to 1.4 Å, which the listed structures don't show. So those energies include a lifting of atoms or a rebuilding of the face, which wasn't searched for itself. They can lie several eV a cell above the lowest, so no further copy's energy is listed between such a row and the next."]}, "run_times": ["a search for a fragment's layers with the learned potential PET-MAD (114 atoms): 2,387 s on 16 vCPUs (AMD EPYC).", "anneals by molecular dynamics, and relaxations with a learned potential, and not DFT, 5 runs (74 to 114 atoms): 78 to 100 s each on one shared H100.", "relaxations with a learned potential, and not DFT, 5 runs (74 to 114 atoms): 1 to 3 s each on one shared H100.", "rev-vdW-DF2 relaxation of a slab in our DFT code, 14 runs (64 to 114 atoms): 17 to 446 s each on 16 vCPUs (AMD EPYC).", "rev-vdW-DF2 single point on a slab in our DFT code, with a search for lower electronic states, 7 runs (64 to 114 atoms): 14 to 212 s each on 16 vCPUs (AMD EPYC).", "r²SCAN+rVV10 single point on a slab in our DFT code, with a search for lower electronic states, 6 runs (64 to 114 atoms): 59 to 157 s each on 16 vCPUs (AMD EPYC, Intel Xeon).", "optB88-vdW single point on a slab in our DFT code, with a search for lower electronic states, 6 runs (64 to 114 atoms): 23 to 45 s each on 16 vCPUs (AMD EPYC).", "RPBE single point on a slab in our DFT code, with a search for lower electronic states, 6 runs (64 to 114 atoms): 12 to 42 s each on 16 vCPUs (AMD EPYC)."]}